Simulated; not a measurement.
{"formula": "Ba2NiIr3O12", "space_group": "C2/m", "property": "Mössbauer parameters", "of": {"nucleus": "193Ir"}, "method": {"name": "r²SCAN", "program": "dft", "known_error": "These runs use the DFT code's usual PAW data, as the ground state did."}, "notes": ["The hyperfine field rests on the calculated magnetic order, leaves out its orbital and dipolar parts, which can be as large, and isn't given as a value. It has hardly been tested at this nucleus, and may be several times off.", "Spin–orbit coupling is left out, which can move the gradients at and beside Ir. In our tests it moved some heavy elements' by next to nothing, and Bi's in Bi₂Se₃ by over half.", "The gradients are those of the magnetic state, whose order, uneven filling of the orbitals or slight distortion can give a site a gradient or an asymmetry that the structure's symmetry forbids.", "The gradient at Ir depends on how its open d shell is filled, which spin–orbit coupling, left out here, can change. In our tests on four salts of Fe with nearly degenerate d orbitals, the splittings were mostly 1.6 to 3 times too large.", "The remaining notes are on the crystal's structure and ground state.", "The magnetic orders were compared without spin–orbit coupling, which is strong on Ir, and can change which is lowest.", "r²SCAN+U can choose the wrong magnetic order, or give one to a crystal that really has none."], "caution": "The crystal's structure or ground state is in some doubt; see the notes after the results.", "structure": {"cell": {"a": 11.769, "b": 7.047, "c": 6.875, "beta": 123.25}, "sites": [["Ba", "4i", 0.3581, 0, 0.6222], ["Ni", "2a", 0, 0, 0], ["Ir", "2c", 0, 0, 0.5], ["Ir", "4e", 0.25, 0.25, 0], ["O", "4i", 0.0754, 0, 0.3165], ["O", "4i", 0.3335, 0, 0.0926], ["O", "8j", 0.1213, 0.1987, 0.0729], ["O", "8j", 0.1335, 0.1982, 0.6659]], "relaxed_in": "r²SCAN+U (U = 2.4 eV on Ni)", "starting_structure": "a calculated one from the Alexandria database"}, "values": {"sites": {"Ir1": {"isomer_shift_mm_per_s": 0.38, "quadrupole_splitting_mm_per_s": -4.09, "Vzz_1e21_V_per_m2": -25.3, "asymmetry": 0.54, "Vzz_axis": "at 37° to its shortest bond (to O)", "contact_hyperfine_field_T": null}, "Ir2": {"isomer_shift_mm_per_s": 0.42, "quadrupole_splitting_mm_per_s": -3.99, "Vzz_1e21_V_per_m2": -24.7, "asymmetry": 0.55, "Vzz_axis": "at 53° to its shortest bond (to O)", "contact_hyperfine_field_T": null}}, "mean_isomer_shift_mm_per_s": 0.41}, "ground_state": {"method": "r²SCAN+U", "program": "dft", "energy_above_hull_meV_per_atom": 81, "magnetic_order": "ferrimagnetic", "kind_of_order_is_decided_in_this_method": false}, "notes_on_the_results": {"notes": ["The parameters are for atoms at rest. Velocities are for the γ ray of 73 keV. They are calculated without the U, on the structure and in the magnetic order that r²SCAN+U gave. The splitting has the sign of eQVzz, for the ground level's tabulated quadrupole moment Q of +751 mb (Stone, IAEA, INDC(NDS)-0833, 2021). A site's number counts its element's sites in the structure's order.", "At Ir1 the calculation gives a contact hyperfine field of size 49.4 T.", "At Ir2 the calculation gives a contact hyperfine field of size 34.7 T.", "By Löwdin's projections in the DFT code, Ir1's d orbitals hold 6.69 electrons, and dxy + dx²−y² − (dxz + dyz)/2 − dz² is −0.36, with z along the axis of Vzz; Ir2's d orbitals hold 6.70 electrons, and dxy + dx²−y² − (dxz + dyz)/2 − dz² is −0.42, with z along the axis of Vzz. These counts move charge from anions to cations, so they compare only between sites with like neighbours, and to about 0.03 electron. A positive imbalance makes Vzz more positive, but uneven p orbitals, which aren't counted, often outweigh it.", "The isomer shift is against Ir metal, from the density at the nucleus by a straight line that is fitted to the measured shifts of 7 sites. So few sites make the known error itself unsure, and five of them are complex ions, which we calculated in salts of our own choice.", "The remaining notes are on the crystal's structure and ground state.", "The crystal's relaxation began in space group R-3m with 18 atoms in the primitive cell, and didn't keep that symmetry.", "The electrons with a U may settle in several states, and this is the lowest that a search found in this cell.", "The crystal comes out as a metal with its U, which suits insulators: a U favours moments, and an order of charges or orbitals that would open a gap can be missed."]}, "run_times": {"this_property": ["r²SCAN single point with electric field gradients (18 atoms, 810 k-points, spin-polarised): 95 s on 16 vCPUs (Intel Xeon).", "r²SCAN single point with electric field gradients on a coarser k-mesh as a check (18 atoms, 7×7×7 k-mesh, spin-polarised): 1.9 min on 16 vCPUs (Intel Xeon).", "r²SCAN single point (18 atoms, 48 k-points, spin-polarised): 40 s on 4 vCPUs (Intel Xeon).", "r²SCAN single point, 2 runs (18 atoms, 7×7×7 k-mesh, spin-polarised): 47 to 54 s each on 16 vCPUs (AMD EPYC).", "Together these used 86 vCPU-minutes."]}}